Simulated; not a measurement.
{"series": "On NiCl₂(10-14), one Ni atom takes one OCH₃ after another", "what_changes": "their number", "about": "These values are gathered from the members' own records, and the series may have further members that aren't given here. A pair of members is compared in the methods that have both. The methods disagree on it if two put it in opposite orders, each by more than any stated margin, and it's otherwise too close to tell if one is within that margin. Signs are counted likewise. A percentage is null where the mean size is within the margin. Agreement between methods doesn't show that they're right.", "quantities": [{"quantity": "the energy to take up the last ligand from its acid, in eV", "methods_and_checks": ["A model of a step in thermal atomic layer etching. Materials and reagents are varied systematically, so this pair needn't be a known or workable etch. Each value is the energy of its equation's right side less the left, so a large positive one is a very unfavourable step. What isn't in square brackets is a gas. Each gas is the one written molecule, though some would condense or form dimers, as those of Al and Ga do strongly. Plane-wave PAW DFT, with no zero-point terms. Learned potentials proposed the structures, r²SCAN+rVV10 converged them, and any other method is a single point on those. RPBE has no dispersion term, so can put a state that dispersion binds, as it does a large adsorbed molecule, far too high. This sort missed our check against the temperatures at which chlorosilanes and TiCl₄ begin to etch fluoride powders, which tests only an order. Over 17 cases, the energy of an atom's whole removal from one flat face in r²SCAN+rVV10 put 28 of 38 like pairs (74%) in the measured order, where the mark was 75% and chance gives 50%. Those cases rest on seven slabs, and no other ligand or sort of surface was tested. With two or more ligands on the atom, one search alone can miss a far lower form. "], "members": [{"member": "1", "note": "[surface] + CH₃OH → [Ni with 1 OCH₃] + HCl.", "r²SCAN+rVV10": 0.31, "HSE06-D3(BJ)": 0.45, "rev-vdW-DF2": 0.38, "RPBE": 0.63, "ωB97M-V": 0.29}, {"member": "2", "note": "[Ni with 1 OCH₃] + CH₃OH → [Ni with 2 OCH₃] + HCl. HSE06-D3(BJ) and rev-vdW-DF2 are less sure here.", "r²SCAN+rVV10": 0.47, "HSE06-D3(BJ)": 0.59, "rev-vdW-DF2": 0.51, "RPBE": 0.74, "ωB97M-V": 0.45}], "agreement": {"margin": 0.03, "all methods but RPBE": {"on_each_member's_sign": {"agree": 2, "disagree": 0}, "on_each_pair's_order": {"agree": 1, "disagree": 0}}, "all methods": {"on_each_member's_sign": {"agree": 2, "disagree": 0}, "on_each_pair's_order": {"agree": 1, "disagree": 0}}, "HSE06-D3(BJ) against r²SCAN+rVV10": {"on_each_member's_sign": {"agree": 2, "disagree": 0}, "on_each_pair's_order": {"agree": 1, "disagree": 0}, "mean_difference": 0.13, "mean_absolute_difference_as_percent_of_the_mean_size": 33.3, "mean_absolute_difference_in_changes_between_members_as_percent_of_their_mean_size": 12.5}, "rev-vdW-DF2 against r²SCAN+rVV10": {"on_each_member's_sign": {"agree": 2, "disagree": 0}, "on_each_pair's_order": {"agree": 1, "disagree": 0}, "mean_difference": 0.055, "mean_absolute_difference_as_percent_of_the_mean_size": 14.1, "mean_absolute_difference_in_changes_between_members_as_percent_of_their_mean_size": 18.7}, "ωB97M-V against r²SCAN+rVV10": {"on_each_member's_sign": {"agree": 2, "disagree": 0}, "on_each_pair's_order": {"agree": 1, "disagree": 0}, "mean_difference": -0.02, "mean_absolute_difference_as_percent_of_the_mean_size": 5.1, "mean_absolute_difference_in_changes_between_members_as_percent_of_their_mean_size": 0.0}, "RPBE against r²SCAN+rVV10": {"on_each_member's_sign": {"agree": 2, "disagree": 0}, "on_each_pair's_order": {"agree": 1, "disagree": 0}, "mean_difference": 0.295, "mean_absolute_difference_as_percent_of_the_mean_size": 75.6, "mean_absolute_difference_in_changes_between_members_as_percent_of_their_mean_size": 31.2}}}, {"quantity": "the energy for the atom to leave with its ligands, in eV", "methods_and_checks": ["A model of a step in thermal atomic layer etching. Materials and reagents are varied systematically, so this pair needn't be a known or workable etch. Each value is the energy of its equation's right side less the left, so a large positive one is a very unfavourable step. What isn't in square brackets is a gas. Each gas is the one written molecule, though some would condense or form dimers, as those of Al and Ga do strongly. Plane-wave PAW DFT, with no zero-point terms. Learned potentials proposed the structures, r²SCAN+rVV10 converged them, and any other method is a single point on those. RPBE has no dispersion term, so can put a state that dispersion binds, as it does a large adsorbed molecule, far too high. This sort missed our check against the temperatures at which chlorosilanes and TiCl₄ begin to etch fluoride powders, which tests only an order. Over 17 cases, the energy of an atom's whole removal from one flat face in r²SCAN+rVV10 put 28 of 38 like pairs (74%) in the measured order, where the mark was 75% and chance gives 50%. Those cases rest on seven slabs, and no other ligand or sort of surface was tested. With two or more ligands on the atom, one search alone can miss a far lower form. "], "members": [{"member": "1", "note": "[Ni with 1 OCH₃] → [vacancy] + NiCl(OCH₃).", "r²SCAN+rVV10": 3.72, "HSE06-D3(BJ)": 3.55, "rev-vdW-DF2": 2.8, "RPBE": 1.27, "ωB97M-V": 3.9}, {"member": "2", "note": "[Ni with 2 OCH₃] → [vacancy] + Ni(OCH₃)₂. HSE06-D3(BJ) and rev-vdW-DF2 are less sure here.", "r²SCAN+rVV10": 4.05, "HSE06-D3(BJ)": 3.82, "rev-vdW-DF2": 2.95, "RPBE": 1.29, "ωB97M-V": 4.31}], "agreement": {"margin": 0.03, "all methods but RPBE": {"on_each_member's_sign": {"agree": 2, "disagree": 0}, "on_each_pair's_order": {"agree": 1, "disagree": 0}}, "all methods": {"on_each_member's_sign": {"agree": 2, "disagree": 0}, "on_each_pair's_order": {"agree": 0, "disagree": 0, "too_close_to_tell": 1}}, "HSE06-D3(BJ) against r²SCAN+rVV10": {"on_each_member's_sign": {"agree": 2, "disagree": 0}, "on_each_pair's_order": {"agree": 1, "disagree": 0}, "mean_difference": -0.2, "mean_absolute_difference_as_percent_of_the_mean_size": 5.1, "mean_absolute_difference_in_changes_between_members_as_percent_of_their_mean_size": 18.2}, "rev-vdW-DF2 against r²SCAN+rVV10": {"on_each_member's_sign": {"agree": 2, "disagree": 0}, "on_each_pair's_order": {"agree": 1, "disagree": 0}, "mean_difference": -1.01, "mean_absolute_difference_as_percent_of_the_mean_size": 26.0, "mean_absolute_difference_in_changes_between_members_as_percent_of_their_mean_size": 54.5}, "ωB97M-V against r²SCAN+rVV10": {"on_each_member's_sign": {"agree": 2, "disagree": 0}, "on_each_pair's_order": {"agree": 1, "disagree": 0}, "mean_difference": 0.22, "mean_absolute_difference_as_percent_of_the_mean_size": 5.7, "mean_absolute_difference_in_changes_between_members_as_percent_of_their_mean_size": 24.2}, "RPBE against r²SCAN+rVV10": {"on_each_member's_sign": {"agree": 2, "disagree": 0}, "on_each_pair's_order": {"agree": 0, "disagree": 0, "too_close_to_tell": 1}, "mean_difference": -2.6, "mean_absolute_difference_as_percent_of_the_mean_size": 67.1, "mean_absolute_difference_in_changes_between_members_as_percent_of_their_mean_size": 93.9}}}, {"quantity": "the energy of the whole removal from this site, in eV", "methods_and_checks": ["A model of a step in thermal atomic layer etching. Materials and reagents are varied systematically, so this pair needn't be a known or workable etch. Each value is the energy of its equation's right side less the left, so a large positive one is a very unfavourable step. What isn't in square brackets is a gas. Each gas is the one written molecule, though some would condense or form dimers, as those of Al and Ga do strongly. Plane-wave PAW DFT, with no zero-point terms. Learned potentials proposed the structures, r²SCAN+rVV10 converged them, and any other method is a single point on those. RPBE has no dispersion term, so can put a state that dispersion binds, as it does a large adsorbed molecule, far too high. This sort missed our check against the temperatures at which chlorosilanes and TiCl₄ begin to etch fluoride powders, which tests only an order. Over 17 cases, the energy of an atom's whole removal from one flat face in r²SCAN+rVV10 put 28 of 38 like pairs (74%) in the measured order, where the mark was 75% and chance gives 50%. Those cases rest on seven slabs, and no other ligand or sort of surface was tested. With two or more ligands on the atom, one search alone can miss a far lower form. "], "members": [{"member": "1", "note": "[surface] + CH₃OH → [vacancy] + NiCl(OCH₃) + HCl.", "r²SCAN+rVV10": 4.04, "HSE06-D3(BJ)": 4.01, "rev-vdW-DF2": 3.18, "RPBE": 1.9, "ωB97M-V": 4.19}, {"member": "2", "note": "[surface] + 2 CH₃OH → [vacancy] + Ni(OCH₃)₂ + 2 HCl.", "r²SCAN+rVV10": 4.83, "HSE06-D3(BJ)": 4.86, "rev-vdW-DF2": 3.84, "RPBE": 2.66, "ωB97M-V": 5.05}], "agreement": {"margin": 0.03, "all methods but RPBE": {"on_each_member's_sign": {"agree": 2, "disagree": 0}, "on_each_pair's_order": {"agree": 1, "disagree": 0}}, "all methods": {"on_each_member's_sign": {"agree": 2, "disagree": 0}, "on_each_pair's_order": {"agree": 1, "disagree": 0}}, "HSE06-D3(BJ) against r²SCAN+rVV10": {"on_each_member's_sign": {"agree": 2, "disagree": 0}, "on_each_pair's_order": {"agree": 1, "disagree": 0}, "mean_difference": 0.0, "mean_absolute_difference_as_percent_of_the_mean_size": 0.7, "mean_absolute_difference_in_changes_between_members_as_percent_of_their_mean_size": 7.6}, "rev-vdW-DF2 against r²SCAN+rVV10": {"on_each_member's_sign": {"agree": 2, "disagree": 0}, "on_each_pair's_order": {"agree": 1, "disagree": 0}, "mean_difference": -0.925, "mean_absolute_difference_as_percent_of_the_mean_size": 20.9, "mean_absolute_difference_in_changes_between_members_as_percent_of_their_mean_size": 16.5}, "ωB97M-V against r²SCAN+rVV10": {"on_each_member's_sign": {"agree": 2, "disagree": 0}, "on_each_pair's_order": {"agree": 1, "disagree": 0}, "mean_difference": 0.185, "mean_absolute_difference_as_percent_of_the_mean_size": 4.2, "mean_absolute_difference_in_changes_between_members_as_percent_of_their_mean_size": 8.9}, "RPBE against r²SCAN+rVV10": {"on_each_member's_sign": {"agree": 2, "disagree": 0}, "on_each_pair's_order": {"agree": 1, "disagree": 0}, "mean_difference": -2.16, "mean_absolute_difference_as_percent_of_the_mean_size": 48.6, "mean_absolute_difference_in_changes_between_members_as_percent_of_their_mean_size": 3.8}}}, {"quantity": "the energy of the whole removal from the bulk crystal, in eV", "methods_and_checks": ["A model of a step in thermal atomic layer etching. Materials and reagents are varied systematically, so this pair needn't be a known or workable etch. Each value is the energy of its equation's right side less the left, so a large positive one is a very unfavourable step. What isn't in square brackets is a gas. Each gas is the one written molecule, though some would condense or form dimers, as those of Al and Ga do strongly. Plane-wave PAW DFT, with no zero-point terms. Learned potentials proposed the structures, r²SCAN+rVV10 converged them, and any other method is a single point on those. RPBE has no dispersion term, so can put a state that dispersion binds, as it does a large adsorbed molecule, far too high. This sort missed our check against the temperatures at which chlorosilanes and TiCl₄ begin to etch fluoride powders, which tests only an order. Over 17 cases, the energy of an atom's whole removal from one flat face in r²SCAN+rVV10 put 28 of 38 like pairs (74%) in the measured order, where the mark was 75% and chance gives 50%. Those cases rest on seven slabs, and no other ligand or sort of surface was tested. With two or more ligands on the atom, one search alone can miss a far lower form. "], "members": [{"member": "1", "note": "[Ni's share of the crystal] + CH₃OH → NiCl(OCH₃) + HCl.", "r²SCAN+rVV10": 3.23, "HSE06-D3(BJ)": 3.26, "rev-vdW-DF2": 2.46, "RPBE": 1.4, "ωB97M-V": 3.35}, {"member": "2", "note": "[Ni's share of the crystal] + 2 CH₃OH → Ni(OCH₃)₂ + 2 HCl.", "r²SCAN+rVV10": 4.02, "HSE06-D3(BJ)": 4.12, "rev-vdW-DF2": 3.12, "RPBE": 2.16, "ωB97M-V": 4.2}], "agreement": {"margin": 0.03, "all methods but RPBE": {"on_each_member's_sign": {"agree": 2, "disagree": 0}, "on_each_pair's_order": {"agree": 1, "disagree": 0}}, "all methods": {"on_each_member's_sign": {"agree": 2, "disagree": 0}, "on_each_pair's_order": {"agree": 1, "disagree": 0}}, "HSE06-D3(BJ) against r²SCAN+rVV10": {"on_each_member's_sign": {"agree": 2, "disagree": 0}, "on_each_pair's_order": {"agree": 1, "disagree": 0}, "mean_difference": 0.065, "mean_absolute_difference_as_percent_of_the_mean_size": 1.8, "mean_absolute_difference_in_changes_between_members_as_percent_of_their_mean_size": 8.9}, "rev-vdW-DF2 against r²SCAN+rVV10": {"on_each_member's_sign": {"agree": 2, "disagree": 0}, "on_each_pair's_order": {"agree": 1, "disagree": 0}, "mean_difference": -0.835, "mean_absolute_difference_as_percent_of_the_mean_size": 23.0, "mean_absolute_difference_in_changes_between_members_as_percent_of_their_mean_size": 16.5}, "ωB97M-V against r²SCAN+rVV10": {"on_each_member's_sign": {"agree": 2, "disagree": 0}, "on_each_pair's_order": {"agree": 1, "disagree": 0}, "mean_difference": 0.15, "mean_absolute_difference_as_percent_of_the_mean_size": 4.1, "mean_absolute_difference_in_changes_between_members_as_percent_of_their_mean_size": 7.6}, "RPBE against r²SCAN+rVV10": {"on_each_member's_sign": {"agree": 2, "disagree": 0}, "on_each_pair's_order": {"agree": 1, "disagree": 0}, "mean_difference": -1.84, "mean_absolute_difference_as_percent_of_the_mean_size": 50.9, "mean_absolute_difference_in_changes_between_members_as_percent_of_their_mean_size": 3.8}}}]}